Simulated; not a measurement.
{"formula": "Cs3Sb2Br3Cl6", "space_group": "P-3m1", "property": "relaxed structure and formation energy", "method": {"name": "r²SCAN+rVV10", "program": "dft"}, "notes": ["A learned potential took the relaxation's first steps, and DFT finished it. No distortion of lower symmetry was looked for, except any that an order of spins or orbitals brings, so the crystal may be unstable against one.", "The values with spin–orbit coupling rest on a further run, with no atom moved. All the others leave it out.", "The hull is built from a list of measured and predicted phases of these elements, in the same method. Most of those were relaxed by a learned potential and then loosely by DFT, which in a few left the potential's cell as it was.", "A label such as Cs1 counts that element's sites, in the structure's order.", "The formation energy is relative to bcc Cs, rhombohedral Sb, solid Br₂ and Cl₂ molecules.", "Our list of phases has no other structure of this formula, so none was compared.", "The gap of a halide in r²SCAN+rVV10 is typically 25 to 35% too narrow, by our tests.", "With spin–orbit coupling a gap in r²SCAN+rVV10 is usually too narrow, so it needn't be nearer the real one than the gap without."], "values": {"formation_energy_eV_per_atom": -1.58, "energy_above_hull_meV_per_atom": 13, "cohesive_energy_eV_per_atom": 3.03, "band_gap_eV": 2.25, "gap_is_direct": false, "least_direct_gap_eV": 2.4, "density_g_per_cm3": 3.78, "volume_Å3_per_atom": 34.32, "magnetic_order": "none", "formation_energy_with_spin_orbit_eV_per_atom": -1.574, "band_gap_with_spin_orbit_eV": 1.99, "least_direct_gap_with_spin_orbit_eV": 2.19, "dimensions_of_bonding": 3, "is_polar": false, "nearest_neighbours_Å": {"Sb–Cl": 2.51, "Sb–Br": 2.92, "Cs–Cl": 3.68, "Cs–Br": 3.83}, "neighbours": {"Cs1": "6 Br at 3.83 Å and 6 Cl at 4.00 Å [CsBr₆Cl₆ cuboctahedron]", "Cs2": "9 Cl (3 at 3.68 and 6 at 3.83 Å) and 3 Br at 3.87 Å [CsCl₉Br₃ cuboctahedron]", "Sb": "3 Cl at 2.51 Å and 3 Br at 2.92 Å [SbCl₃Br₃ octahedron, angles 82 to 94°]", "Br": "2 Sb at 2.92 Å (180° apart) and 4 Cs (2 at 3.83 and 2 at 3.87 Å)", "Cl": "1 Sb at 2.51 Å and 4 Cs (1 at 3.68, 2 at 3.83 and 1 at 4.00 Å)"}, "lowest_mixture_of_other_formulas": [{"formula": "Cs3Sb2Cl9", "space_group": "P-3m1", "share_of_atoms": 0.667, "formation_energy_eV_per_atom": -1.716, "structure_is_from": "the Materials Project"}, {"formula": "Cs3Sb2Br9", "space_group": "P-3m1", "share_of_atoms": 0.333, "formation_energy_eV_per_atom": -1.349, "structure_is_from": "the Materials Project"}], "energy_above_that_mixture_meV_per_atom": 13}, "structure": {"cell": {"a": 7.662, "c": 9.451}, "sites": [["Cs", "1a", 0, 0, 0], ["Cs", "2d", "1/3", "2/3", 0.3359], ["Sb", "2d", "1/3", "2/3", 0.7989], ["Br", "3e", 0.5, 0, 0], ["Cl", "6i", 0.1743, 0.8257, 0.6553]], "relaxed_in": "r²SCAN+rVV10", "before_relaxation": {"source": "a calculated one, made by putting other elements into a structure from the Materials Project or the Crystallography Open Database and relaxing it with the learned potential PET-OMat", "space_group": "P-3m1", "cell": {"a": 8.033, "c": 9.761}, "sites": [["Cs", "1a", 0, 0, 0], ["Cs", "2d", "1/3", "2/3", 0.3373], ["Sb", "2d", "1/3", "2/3", 0.8086], ["Br", "3e", 0.5, 0, 0], ["Cl", "6i", 0.1825, 0.8175, 0.6649]]}}, "notes_on_the_results": {"notes": ["Through its 3 Br and 3 Cl, Sb shares corners with 3 Sb (Sb–Br–Sb 180°). That count leaves out Cs.", "No moments survive from a start with parallel spins.", "The band gap is indirect, from Γ to a point near k = (0, 0.11, 0.44). The least direct gap lies at Γ. Here k is in the reciprocal axes of the conventional cell."], "on_the_method": {"known_error": "On compounds with a large volume per atom in our tests, it missed measured formation enthalpies by 0.06 eV per atom and volumes by 1.7% on average. Its competing phases and elements may have used any of our builds. Put on one zero, their energies agreed within 0.13 meV per atom in nine of ten, but about one magnetic run in fifty ended in another state."}}, "run_times": {"relaxation_and_ground_state": ["The learned potential PET-MAD, first guess at the structure, which DFT may not use (14 atoms): 18 s on 4 vCPUs (AMD EPYC).", "r²SCAN+rVV10 single point, 3 runs (14 atoms): from 14 s (18 k-points) to 31 s (100 k-points) on 4 vCPUs (Intel Xeon), summing to 67 s.", "r²SCAN+rVV10 relaxation (14 atoms, 18 k-points, 7 steps): 35 s on 4 vCPUs (Intel Xeon).", "r²SCAN+rVV10 single point with band energies (14 atoms, 18 k-points, bands at 24 k-points): 16 s on 16 vCPUs (Intel Xeon).", "r²SCAN+rVV10 single point with band energies (14 atoms, 18 k-points, bands at 15 k-points): 24 s on 4 vCPUs (Intel Xeon).", "r²SCAN+rVV10+SOC single point with band energies, 2 runs (14 atoms, 18 k-points): 8 s (with a search for the band edges over many further k-points) and 26 s (bands at 9 k-points) on 16 vCPUs.", "Together these used 23 vCPU-minutes."]}}